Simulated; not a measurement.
{"film": "amorphous InGaZnO₄ of low density (4.75 g/cm³)", "defect": "an oxygen vacancy", "method": "Plane-wave PAW DFT in VASP 6.6.1, with the potentials In_d, Ga_d_GW, Zn, O and H, at 450 eV, in a periodic amorphous cell of about 72 metal atoms, made self-consistent at the one k-point (¼, ¼, ¼). Each run begins with a rough one in PBEsol, which in a charged cell gives a BRMIX warning, as it starts from neutral atoms. Every run is a single point at a structure that r²SCAN relaxed in our DFT code, in a cell that a learned potential had quenched. A defect's structure is a minimum from a search about one site. It needn't be the lowest there, nor its charge the stable one. The cell has one defect for about 100 O, and a uniform background cancels any charge. Its O are matched to the perfect film's by the least movement, which also names any vacant site, and a distance from the defect is from the nearest of that site and its H. r²SCAN and LAK are meta-GGAs, and HSE06 is a screened hybrid. A quadrupole coupling, as NMR sees it, is C_Q = eQV_zz/h, where V_zz is the largest principal value in size of the electric field gradient at the nucleus, with the atoms at rest and no spin. η is that tensor's asymmetry, from 0 to 1, and near 1 the sign of C_Q means little. Q is 2.85783 for ²H, −25.58 for ¹⁷O, 772 for ¹¹⁵In, 107 for ⁷¹Ga and 122 for ⁶⁷Zn, in mb (Pyykkö, Mol. Phys. 116, 1328, 2018), the last good to 8%. The cores are frozen, so their polarisation is left out. The atoms described are any H, any hydroxyl's O, the nearest metal to any H on metal and, where electrons are trapped, the nearby metal or pair of metals whose spheres gain most s electrons in r²SCAN. Beside an H, those must also match the metals that hold the electrons in our DFT code. If that leaves no O or no metal, the most changed one is added, which is that within 4 Å whose 1s level the defect moves most, up or down. In, Ga and Zn count as bonded to O within 2.65, 2.35 and 2.5 Å, and to H within 2.45, 2.2 and 2.25, and H to O within 1.3.", "film's_making": "The film is modelled by 8 cubic, periodic and stoichiometric cells of 168 atoms, with no surface and no hydrogen of their own. A learned potential cooled each from a melt, at 10 K/ps from 1,900 to 700 K, in a swollen box that it then released, which left it less dense, with wider voids. r²SCAN relaxed the cells to zero pressure, though a cube keeps a shear stress of about 1 GPa, and aged them: it put a vacancy (neutral, and +2) or a proton at each O, or a hydride beside each metal atom, relaxed, undid that and relaxed again, and kept any form that was over 0.04 eV lower with no O–O or metal–metal bond. A wider search can still find lower ones. A sputtered or ALD film isn't made so, and its structure may differ.", "known_errors": "Against PySCF's r²SCAN with all electrons in 11 small molecules, the gradients at In, Ga and Zn were on average 10 to 12% too small with the usual potentials, and 2 to 4% with semicore ones, which free the next s and p shells. With either they were about 4% too small at O, and 3% too large at H. In four cells of amorphous InGaZnO₄, semicore potentials raised In's by 10%, Ga's by 9% and Zn's by 4%. No value here is corrected for that. In five defects' cells with the usual potentials, a cutoff of 600 eV or four k-points moved an element's in r²SCAN by under 1% on average. No larger cell was tried, and no second code has repeated a film.", "lab_check": "Against seven measured couplings of Zn, Ga and O in crystalline oxides and hydroxides, r²SCAN's median miss was 20%, which misses our bar of 15%, LAK's 20% and HSE06's 18%. r²SCAN's were 20 to 26% too small at three Ga, 43% at the one Zn, and up to 17% too large at three O. With semicore potentials, which we tried afterwards, its median miss was 18%. We found none at In or H, or in a film.", "series": "Quadrupole couplings: oxygen vacancies in amorphous InGaZnO₄ of low density (4.75 g/cm³)", "cell": {"name": "cell 1, site 143", "atoms_with_no_defect": "In24 Ga24 Zn24 O96", "side_Å": 13.92, "film's_density_g/cm³": 4.75}, "charge": "+2", "metals_about_the_vacant_site_in_the_perfect_film": "In3", "atoms_within_4_Å_of_the_defect_or_described_below,_by_their_numbers_in_this_cell,_xyz_in_Å": "the vacant site: 0.00 0.00 0.00; O 161: -1.94 -0.48 1.30; In 22: -1.19 1.35 1.63; O 98: -1.63 -0.77 -1.85; In 14: -0.32 0.89 -2.44; O 132: 1.21 2.03 -1.54; In 19: -2.09 -1.98 -0.13; Zn 62: 2.67 1.46 -0.48; O 82: -2.10 2.54 0.20; O 124: 0.33 2.79 1.92; O 72: -0.85 -3.35 -1.11; O 137: 0.39 -0.70 -3.56; O 123: 3.05 1.53 1.38; O 101: 3.17 -1.78 -1.42; O 121: -1.60 2.52 -2.60; In 7: -0.61 -2.48 -3.04", "about_this_form": ["A wider search in r²SCAN has since found a lower form at this site and charge."], "nuclei": [{"nucleus": "¹⁷O of atom 161", "is": "the most changed O within 4 Å", "neighbours_(and_how_many_O_each_metal_has)": "Zn at 1.92 Å (4 O), In at 2.00 Å (4 O), In at 2.08 Å (5 O)", "from_the_defect_Å": 2.39, "in_the_perfect_film": "Zn at 1.84 Å (4 O), In at 2.04 Å (5 O), In at 2.05 Å (5 O)", "moved_from_there_Å": 0.4, "in_the_perfect_film_in_r²SCAN": {"C_Q_MHz": 4.09, "η": 0.45}, "C_Q_MHz": {"r²SCAN": 6.12, "LAK": 5.73, "HSE06": 6.32}, "η": {"r²SCAN": 0.53, "LAK": 0.48, "HSE06": 0.57}}, {"nucleus": "¹¹⁵In of atom 14", "is": "the most changed metal within 4 Å", "neighbours": "O at 2.07, 2.07, 2.11 and 2.20 Å; nearest metal Ga at 3.21 Å", "from_the_defect_Å": 2.62, "in_the_perfect_film": "O at 2.10, 2.11, 2.11, 2.12 and 2.52 Å; nearest metal Ga at 3.20 Å", "moved_from_there_Å": 0.53, "in_the_perfect_film_in_r²SCAN": {"C_Q_MHz": -127, "η": 0.92}, "C_Q_MHz": {"r²SCAN": 392, "LAK": 382, "HSE06": 416}, "η": {"r²SCAN": 0.69, "LAK": 0.7, "HSE06": 0.69}}], "other_atoms_within_4_Å": {"columns": "the atom (and its neighbours), its distance from the defect in Å, C_Q in MHz in the perfect film in r²SCAN, the same here in r²SCAN, LAK and HSE06, and η here in r²SCAN", "rows": ["In 22 (4 O, was 5 O) 2.43 277 324 318 346 0.61", "O 98 (In4) 2.59 -1.96 3.97 3.84 4.02 0.52", "O 132 (InZn2) 2.81 5.87 6.56 6.21 6.75 0.30", "In 19 (5 O) 2.88 390 412 406 432 0.16", "Zn 62 (3 O) 3.08 49.9 52.4 53.4 53.0 0.21", "O 82 (In2Ga) 3.30 5.03 5.43 4.98 5.72 0.54", "O 124 (InGaZn, was In2GaZn) 3.40 -3.19 -3.57 -3.32 -3.77 0.81", "O 72 (In2Ga) 3.63 -4.58 4.13 -3.86 4.36 1.00", "O 137 (In3) 3.65 3.86 4.14 -3.90 4.35 0.99", "O 123 (InGaZn) 3.69 5.23 5.11 4.58 5.33 0.33", "O 101 (In2Ga) 3.90 4.44 4.13 3.74 4.37 0.15", "O 121 (InGaZn) 3.95 5.85 5.88 5.49 6.08 0.77", "In 7 (6 O, was 5 O) 3.97 233 -185 -183 -196 0.62"]}, "run_times": ["r²SCAN ground state, with core levels and field gradients, in VASP, 2 runs (167 to 168 atoms): 588 to 685 s each on 16 vCPUs (AMD EPYC, Intel Xeon).", "LAK ground state, with core levels and field gradients, in VASP (167 atoms): 1,004 s on 16 vCPUs (AMD EPYC).", "HSE06 ground state, with core levels and field gradients, in VASP (167 atoms): 3,460 s on 16 vCPUs (Intel Xeon)."]}